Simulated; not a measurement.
{"formula": "Ca2Hf7O16", "space_group": "R-3", "property": "point defect", "of": {"defect": "interstitial Ca"}, "method": {"name": "r²SCAN supercell at one k-point, searched from several starting structures in PBEsol, relaxed in VASP, given its energies by single points in our DFT code, corrected for its size, and set against HSE06's band edges", "program": "VASP 6.6.1 for the supercells' structures, with our DFT code for their energies, our DFT code for the band edges and the permittivity, and pydefect 0.10.1 for the correction", "known_error": "This sort of defect wasn't checked systematically, but donors' levels deeper than 0.1 eV were 0.4 eV from measured ones on average, and anion vacancies' 0.6 eV; formation energies were 0.5 eV off for Schottky and Frenkel pairs, nearly all in halides, and a like calculation of neutral oxygen vacancies was 0.8 eV off. All those tests but the oxygen vacancies' had VASP's energies for the supercells, and not our DFT code's. The cells weren't relaxed again in our DFT code, which would usually change the energies only slightly."}, "notes": ["Charges from +2 to −4 were calculated, in a supercell of 75 atoms whose images lie 9.5 Å apart. There, at one mean-value k-point, away from Γ, VASP relaxed 17 defect structures with PBEsol, and then, with r²SCAN, the best at each charge that the defect held. A relaxation stops, often at its first step in the second functional, once it is predicted to gain under 4 meV more in the first or 8 meV in the second, and that gain is counted. One that runs out of steps may have up to 50 meV left. The size correction (after Kumagai and Oba) uses a static permittivity of 18.3 to 18.9 by axis.", "Only its likeliest places were calculated, so a lower one may have been missed. Only the nearest neighbours are listed, so longer bonds may be left out. HSE06 often makes so wide a gap too narrow, by a few tenths of an eV or, in the widest, by over 2 eV, so levels may lie further from one edge or both than is given, and one just inside the true gap may be missed. The edges' error also passes into the formation energies of charged states, and of those with a shallow or localised carrier.", "The remaining notes are on the crystal's structure and ground state.", "The gap in r²SCAN is typically 20 to 30% too narrow, by our tests."], "caution": "Some of these results are doubtful; see the notes after them.", "structure": {"cell": {"a": 6.327, "c": 26.355}, "sites": [["Ca", "6c", 0, 0, 0.3333], ["Hf", "3a", 0, 0, 0], ["Hf", "18f", 0.0016, 0.3725, 0.8859], ["O", "6c", 0, 0, 0.238], ["O", "6c", 0, 0, 0.4263], ["O", "18f", 0.0076, 0.2882, 0.9596], ["O", "18f", 0.0135, 0.2876, 0.1361]], "relaxed_in": "r²SCAN", "starting_structure": "a calculated one from the Materials Project"}, "values": {"host_band_gap_eV": 5.98, "stable_charges": null, "transition_levels": [{"charges": "+2/+1", "above_valence_band_eV": null, "below_conduction_band_eV": null}, {"charges": "+1/0", "above_valence_band_eV": null, "below_conduction_band_eV": null}], "formation_energy_with_fermi_level_at_valence_band_top_eV": {"+2": -4.17, "+1": null, "0": 4.48}, "formation_energy_with_fermi_level_in_mid_gap_eV": 1.8, "growth_for_these_energies": {"favours_the_defect": "most", "chemical_potentials_from_elements_at_0_K_eV": {"Ca": -1.19}, "in_equilibrium_with": ["solid HfO₂ from the Materials Project", "solid CaHfO₃ from the Materials Project", "solid Hf₆O (structure by analogy)"]}, "opposite_growth": {"chemical_potentials_from_elements_at_0_K_eV": {"Ca": -5.76}, "in_equilibrium_with": ["O₂ gas at 1000 K and 1 bar", "solid HfO₂ from the Materials Project", "solid CaHfO₃ from the Materials Project"], "adds_to_formation_energy_eV": 4.57}, "unpaired_electrons": {"+2": 0, "+1": 1, "0": 0}}, "ground_state": {"method": "r²SCAN", "program": "our DFT code", "energy_above_hull_meV_per_atom": 3, "magnetic_order": "none"}, "notes_on_the_results": {"notes": ["Aligned by the mean electrostatic potential, HSE06's valence-band top lies 0.70 eV below r²SCAN's, and its conduction-band bottom 0.42 eV above r²SCAN's, whose gap is 4.86 eV with the supercell's settings. These values leave out spin–orbit coupling, which hardly changes the ground state's gap. Unless it is said below, a deep level stays put while those edges move, so its depth changes by that edge's shift.", "The formation energies and levels are from single points in our DFT code with r²SCAN, at the same k-point, on the structures that VASP relaxed: the perfect cell's and the defect's at charges of +2, +1, 0, −1, −2, −3 and −4, and also as the trapped electron distorts it. The elements' energies are our DFT code's too, as the chemical potentials are. The structures, the spins, the orbitals that decide which states count and the relaxation that follows a capture are VASP's. So are r²SCAN's own gap and band edges above.", "At a charge of +2, it has 7 O at 2.17 to 2.50 Å. At a charge of 0, it has 7 O at 2.18 to 2.54 Å. At a charge of −1, with one unpaired electron and 73% of the atoms' spin on six Hf and two O, it has 7 O at 2.16 to 2.49 Å. At a charge of −4, it has 6 O at 2.18 to 2.21 Å. At a charge of +1 the defect has the localised electron. 27% of its orbital is on one Hf, with 24% in all on three more Hf nearby. The first Hf's 7 bonds to O, of 2.04 to 2.48 Å, change by between −0.12 and +0.08 Å.", "These energies put the crystal 3 meV per atom above its competing phases of other formulas, which is within the functional's error, so it is taken as level with them, which narrows the chemical potentials' range or fixes them. From its element at 0 K, whatever else that would form, it costs 1.19 eV less.", "The following capture's numbers are only for information, and aren't settled, since the energy of one of its two charges isn't. At a charge of +1 the defect can capture a hole from the valence-band top, which frees 4.25 eV. The atoms then move, by 2.8 amu^½ Å in mass-weighted distance, and give 1.10 eV to phonons, so the emission peaks at 3.15 eV. Of that relaxation, 0.32 eV is the correction for the cell's size, mostly for the ions' polarisation beyond it. The motion and its forces are only those within the cell. By the forces that set off that motion, the phonons' mean energy is 58 meV, and so the Huang–Rhys factor is 19. That makes the band 0.60 eV wide at half its height in the cold, and 0.66 eV at 300 K. The two states' parabolas cross 2.3 eV up, which is the classical barrier to capture without light. Any error in HSE06's gap passes into these energies.", "At a charge of −1 or −4 the defect has more electrons than its kind usually holds. The extra electrons may be trapped on the host's atoms beside it, and no run shows whether they would be lower if trapped far away.", "At a charge of +1 the electron is loosely trapped. In our tests such ones came out up to 1.1 eV deeper than in HSE06, so that charge's energy and levels aren't settled. At a charge of −1, but for the move of the conduction-band bottom to HSE06's, electrons are bound hardly more deeply than in the perfect crystal, if at all, and may lie on the host. So that charge isn't counted. The closed shell at a charge of −2 came out unstable beside a stable open one, from whose structure it wasn't started. So a lower form or spin of it may have been missed, and its energy and levels aren't settled. Whether a charge more negative than 0 is stable isn't known, since that turns on an energy that this method can't give.", "These numbers aren't settled, and are only for information. The charges that came out stable are +2, +1, 0, −1 and −4. With the Fermi level at the valence-band top, the formation energy came out at 0.08 eV at a charge of +1, 9.24 eV at −1, 14.47 eV at −2, 19.42 eV at −3 and 24.10 eV at −4. A localised carrier's energy is from an orbital of the distorted cell without it, and moves with its band edge from r²SCAN to HSE06. Counted from the valence-band top, the runs put the level (+2/+1) at 4.25 eV, the level (+1/0) at 4.40 eV, the level (0/−1) at 4.77 eV and the level (−1/−4) at 4.95 eV.", "O₂ is taken as no richer than at 1000 K and 1 bar, and all else is at 0 K. With the Fermi level less than 2.09 eV above the valence-band top its energy is below zero, so it would form until it had pushed the Fermi level back."]}, "run_times": {"this_property": ["Our DFT code, r²SCAN single point, 10 runs: from 12 s (25 atoms, 32 k-points) to 67 s (76 atoms, 1 k-point, spin-polarised, charged cell) on 4 vCPUs (Intel Xeon), summing to 6.6 min.", "Our DFT code, HSE06 single point with band energies (25 atoms, 25 k-points, bands at 2 k-points): 86 s on 16 vCPUs (AMD EPYC).", "Our DFT code, r²SCAN single point with band energies (25 atoms, 81 k-points, bands at 4 k-points): 24 s on 4 vCPUs (Intel Xeon 6975P-C).", "Our DFT code, r²SCAN DFPT Γ-point phonons, permittivity and Born charges with their ground state (25 atoms, 32 k-points, further k-points of its own for the field's response): 3.0 min on 4 vCPUs (AMD EPYC 9R45).", "pydefect, finite-size charge corrections, 28 runs: 2 to 6 s each on 4 vCPUs, summing to 70 s.", "Our DFT code, r²SCAN single point with band energies (25 atoms, 81 k-points, bands at 13 k-points): 38 s on 4 vCPUs (Intel Xeon).", "Its runs, timed or not, include those on the perfect crystal, and any on an element, but not those behind its hull of competing phases."]}}